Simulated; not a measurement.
{"formula": "Pt5CdSb", "space_group": "P4/mmm", "property": "Bader charges", "method": {"name": "r²SCAN, with Bader's analysis of the density", "program": "our DFT code", "known_error": "In our tests on over 100 crystals, our DFT code's and VASP's mean charges of an element differed by 0.01 e in the median, and by about 0.3 e at most, in perchlorates, where our DFT code's match a calculation with all the electrons."}, "notes": ["Sites are numbered by element in the order of the structure's list, and are given only where an element's atoms differ by 0.05 e or more.", "A Bader charge is not an oxidation state: in a salt it's usually smaller, and in an alloy it also counts how the atoms share the space.", "Our own script averages the atoms' charges, and gives any maximum of the density on a bond between two like atoms of a non-metal or metalloid to those atoms.", "Electrons between the atoms, as in an electride, count as an atom's unless the density has a maximum there.", "The values leave out spin–orbit coupling."], "values": {"mean_charges_e": {"Pt": -0.35, "Cd": 0.78, "Sb": 0.98}, "charges_of_unlike_sites_e": {"Pt1": -0.31, "Pt2": -0.37}, "mean_basin_volumes_Å3": {"Pt": 18.5, "Cd": 13.0, "Sb": 16.3}}, "structure": {"cell": {"a": 3.985, "c": 7.687}, "sites": [["Pt", "1a", 0, 0, 0], ["Pt", "4i", 0, 0.5, 0.2664], ["Cd", "1c", 0.5, 0.5, 0], ["Sb", "1b", 0, 0, 0.5]], "relaxed_in": "r²SCAN", "starting_structure": "a calculated one, made by putting other elements into a structure from the Materials Project or the Crystallography Open Database and relaxing it with the learned potential PET-OMat"}, "ground_state": {"method": "r²SCAN", "program": "our DFT code", "energy_above_hull_meV_per_atom": 0, "magnetic_order": "none"}, "run_times": {"this_property": ["Our DFT code, r²SCAN single point with Bader charges (7 atoms, 810 k-points): 21 s on 4 vCPUs (Intel Xeon)."]}}